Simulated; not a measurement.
{"formula": "TmPd2Si", "space_group": "Pnma", "property": "electric field gradients and quadrupole couplings", "method": {"name": "r²SCAN", "program": "our DFT code", "known_error": "In our tests on 74 crystals, 83 quadrupole couplings of various elements lay typically 10% from the measured ones, and within 25% four times in five, though small ones can be far off."}, "notes": ["The gradients are for atoms at rest. Vzz is the tensor's principal value of largest size. A coupling is the size of eQVzz/h, for the isotope's tabulated quadrupole moment Q (Stone, IAEA, INDC(NDS)-0833, 2021).", "The gradient at Pd is what is left of large parts that cancel. In our repeats of gradients over 0.3 × 10²¹ V/m² that passed our other checks, our DFT code's and VASP's sizes differed by over a quarter at 3 of 36 sites of Pd and 12 of 55 of Pt.", "In our tests on five metals of lanthanides with 4f in the core, each relaxed in both codes, our DFT code's and VASP's gradients at atoms other than the lanthanide and Pt differed by up to a quarter, and small ones and their asymmetries by more.", "Any hyperfine field from the 4f moments of Tm is left out.", "The remaining notes are on the crystal's structure and ground state.", "Tm is calculated as trivalent, with its 4f electrons held in the core, so their moment and levels are left out. Its PAW file is pslibrary's, regenerated with an added f projector that was set by agreement with VASP."], "caution": "Some of these results are doubtful; see the notes after them.", "structure": {"cell": {"a": 7.203, "b": 6.929, "c": 5.457}, "sites": [["Tm", "4c", 0.0272, 0.25, 0.1425], ["Pd", "8d", 0.1791, 0.0514, 0.5929], ["Si", "4c", 0.3781, 0.25, 0.8588]], "relaxed_in": "r²SCAN", "starting_structure": "a calculated one from the Materials Project"}, "values": {"sites": {"Tm": {"Vzz_1e21_V_per_m2": null}, "Pd": {"Vzz_1e21_V_per_m2": -6.02, "asymmetry": 0.62, "Vzz_axis": "towards a neighbouring Si", "isotope": "105Pd", "quadrupole_coupling_size_MHz": 96.0, "highest_NQR_line_MHz": 27.1}, "Si": {"Vzz_1e21_V_per_m2": 1.91, "asymmetry": 0.61}}}, "ground_state": {"method": "r²SCAN", "program": "our DFT code", "energy_above_hull_meV_per_atom": 0, "magnetic_order_without_4f_moments": "none"}, "notes_on_the_results": {"notes": ["In 10²¹ V/m², Vzz comes out as +8.66 (asymmetry 0.96) at Tm. That isn't given as a value, since the 4f electrons are frozen as a round shell, which leaves out their own gradient.", "By Löwdin's projections, Pd's d orbitals hold 9.27 electrons, and dxy + dx²−y² − (dxz + dyz)/2 − dz² is +0.10, with z along the axis of Vzz. These counts move charge from anions to cations, so they compare only between sites with like neighbours, and to about 0.03 electron. A positive imbalance makes Vzz more positive, but uneven p orbitals, which aren't counted, often outweigh it.", "At Si, a coarser mesh of k-points may change the gradient by up to a quarter, or by 0.04 × 10²¹ V/m² where it is small.", "Where the asymmetry is near 1, Vzz's sign and axis say little."]}, "run_times": {"this_property": ["Our DFT code, r²SCAN single point with electric field gradients, 2 runs (16 atoms): 14 s (350 k-points) and 25 s (756 k-points) on 16 vCPUs (AMD EPYC).", "Our DFT code, r²SCAN single point (16 atoms, 350 k-points): 21 s on 16 vCPUs (AMD EPYC).", "Together these used 16 vCPU-minutes."]}}